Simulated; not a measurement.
{"guest": "I", "face": "δ-Ni₂Si(100)", "about": "I in place of Si, from the face inwards. That bears on whether it gathers at the face of a growing film of Ni2Si, or is buried in it. The face was cut from the crystal with a = 5.02, b = 3.71, c = 7.04 Å, with Ni outermost.", "method": "Plane-wave PAW DFT in VASP 6.6.1, with its usual datasets at 450 eV. rev-vdW-DF2 made the structures, from the proposals of the learned potential PET-MAD. RPBE, BEEF-vdW and r²SCAN+rVV10 are single points on those, with all lengths scaled to each one's own lattice. The face is an ideal one, in a small cell with no other defect, and energies are electronic unless they say otherwise. The slab is Ni40Si20, 11.9 Å thick with its lowest 24 atoms held, in a cell of 0.52 nm² by 25.6 Å. Its k-mesh is 3×3 for structures and 4×5 shifted for energies, which are extrapolated from a Gaussian smearing of 0.2 eV, and have a dipole correction. The slab's runs have no spin, and each state was tested for a magnet from one start in rev-vdW-DF2. As the clean slab relaxed, an atom moved by 0.44 Å from the ideal cut. Against rev-vdW-DF2's, lengths are +1.2% in RPBE, +0.7% in BEEF-vdW, -0.9% in r²SCAN+rVV10. The guest is counted from HI less ½ H2, in the gas, and the atom that it replaces from solid Si, which needn't be in equilibrium with this compound.", "search": "One Si atom was replaced in each of 3 of its planes. At each site, PET-MAD relaxed 32 starts up to 1.5 Å off the site, and DFT the lowest one or two that stayed within 2.4 Å of it and left the other atoms on theirs. Any structure in which whole planes of the film had slid was set aside, even if lower, since these values are for the unfaulted film. The guest may be lower between the atoms, on top of the face, or where a neighbour has filled the site, none of which is sought here, and nor is any barrier.", "known_errors": ["Our check against measurements, mostly quoted ones, had only lone atoms in pure metals, with no halogen and only two on a lattice site. It added the interstitials' zero-point energies. For the deepest H's energy against the enthalpy of solution in the bulk, in 14 cases (H), rev-vdW-DF2 was off by a mean 0.11 eV (24% of their mean size), and by 21% in the changes between them, which met our mark. The first figure is 42% in RPBE, 52% in BEEF-vdW and 23% in r²SCAN+rVV10. For the face's state against the deepest, beside the enthalpy of segregation, in 15 cases (C, S, Si and H), rev-vdW-DF2 was off by a mean 0.29 eV (23% of their mean size), and by 56% in the changes between them, which missed our mark. The first figure is 25% in RPBE, 25% in BEEF-vdW and 30% in r²SCAN+rVV10. Those on a lattice site were off by 0.70 eV (50%) and 0.75 eV (79%), against measurements that we had marked beforehand as weak.", "In random samples, the differences between a case's states and tops moved by a mean 0.01 eV (1% of their mean size) and at most 0.10 eV, in 174 cases, with two more k-points each way in rev-vdW-DF2. Lone atoms' formation energies then moved by a mean 0.01 eV (1% of their mean size) and at most 0.14 eV, in 171 cases. The Bader charges' grid wasn't tested.", "Our DFT code, a second code with its own datasets, differed on the energies between states and tops by a mean 0.02 eV (1% of their mean size) and at most 0.14 eV, in 122 cases, and in r²SCAN+rVV10 by a mean 0.02 eV (1% of their mean size) and at most 0.15 eV, in 122 cases. It didn't repeat the formation energies.", "On lattice sites, a larger slab moved those differences in rev-vdW-DF2 by a mean 0.11 eV (13% of their mean size) and at most 0.53 eV, in 18 cases, and the formation energies by a mean 0.09 eV (5% of their mean size) and at most 0.59 eV, in 20 cases.", "Between the atoms, a larger slab moved those differences in rev-vdW-DF2 by a mean 0.08 eV (4% of their mean size) and at most 0.37 eV, in 9 cases, and the formation energies by a mean 0.05 eV (4% of their mean size) and at most 0.20 eV, in 9 cases.", "With three times the starts, on the same potential, 1 of 119 states and 1 of 15 tops were new or over 0.05 eV lower."], "sites": [{"site_under_the_outermost_atoms_Å": 0.6, "the_guest_lies": "beside or over the vacancy, rather than in it", "formation_energy_eV": {"rev-vdW-DF2": -0.36, "RPBE": 0.2, "BEEF-vdW": -0.22, "r²SCAN+rVV10": -0.39, "range": "0.59 eV, 202% of their mean size", "signs": "differ"}, "energy_over_that_at_3.5_Å_eV": {"rev-vdW-DF2": -3.76, "RPBE": -3.82, "BEEF-vdW": -3.88, "r²SCAN+rVV10": -4.32, "range": "0.56 eV, 14% of their mean size", "signs": "agree"}, "in_rev-vdW-DF2": {"move_off_the_site_Å": 1.62, "height_over_the_clean_face's_outermost_atoms_Å": 1.01, "nearest_neighbours_Å": {"Ni": [2.52, 2.52, 2.64, 2.65]}, "bader_charge_e": -0.15, "largest_move_of_a_film_atom_Å": 0.17, "it_and_its_neighbours_Å": "I 0.00 0.00 1.01; Ni -2.06 1.02 -0.03; Ni -0.32 -2.28 -0.03; Ni 0.22 2.04 -0.66; Ni 1.81 -0.98 -0.66"}}, {"site_under_the_outermost_atoms_Å": 3.1, "the_guest_lies": "in the site", "formation_energy_eV": {"rev-vdW-DF2": 3.82, "RPBE": 4.43, "BEEF-vdW": 4.08, "r²SCAN+rVV10": 4.32, "range": "0.61 eV, 15% of their mean size", "signs": "agree"}, "energy_over_that_at_3.5_Å_eV": {"rev-vdW-DF2": 0.42, "RPBE": 0.41, "BEEF-vdW": 0.42, "r²SCAN+rVV10": 0.39, "range": "0.03 eV, 7% of their mean size", "signs": "agree"}, "in_rev-vdW-DF2": {"move_off_the_site_Å": 0.17, "height_over_the_clean_face's_outermost_atoms_Å": -2.91, "nearest_neighbours_Å": {"Ni": [2.42, 2.45, 2.47, 2.47, 2.52, 2.52, 2.58, 2.61, 2.8, 2.8]}, "bader_charge_e": 0.03, "largest_move_of_a_film_atom_Å": 0.41, "it_and_its_neighbours_Å": "I 0.00 0.00 -2.91; Ni -2.07 -1.09 -2.28; Ni 2.17 1.14 -2.79; Ni -0.16 -2.28 -3.85; Ni -1.97 1.15 -3.85; Ni 1.71 -1.27 -1.56; Ni -0.08 2.13 -1.56; Ni -0.20 -0.11 -0.33; Ni -0.29 -0.15 -5.50; Ni 2.16 -1.02 -4.37; Ni 0.38 2.36 -4.37"}}, {"site_under_the_outermost_atoms_Å": 3.5, "the_guest_lies": "beside or over the vacancy, rather than in it", "formation_energy_eV": {"rev-vdW-DF2": 3.4, "RPBE": 4.03, "BEEF-vdW": 3.66, "r²SCAN+rVV10": 3.93, "range": "0.63 eV, 17% of their mean size", "signs": "agree"}, "in_rev-vdW-DF2": {"move_off_the_site_Å": 1.11, "height_over_the_clean_face's_outermost_atoms_Å": -2.42, "nearest_neighbours_Å": {"Ni": [2.46, 2.46, 2.52, 2.53, 2.54, 2.66]}, "bader_charge_e": 0.1, "largest_move_of_a_film_atom_Å": 1.44, "it_and_its_neighbours_Å": "I 0.00 0.00 -2.42; Ni -0.32 -2.36 -3.03; Ni -2.13 1.07 -3.03; Ni 2.11 -1.38 -2.36; Ni 0.05 2.52 -2.36; Ni 1.94 1.02 -3.70; Ni -0.88 -0.46 0.05"}}], "doubts": ["Some of these results are doubtful; see the notes after them."], "notes_on_the_results": {"doubts": ["The clean slab may be a magnet, as its test with spin gave no usable energy.", "The state at 3.1 Å isn't the lowest that was found. A structure with one of the film's atoms moved by over 1.5 Å lies 0.09 eV lower, in rev-vdW-DF2 on the structures' mesh, and such structures weren't sought for themselves.", "The state at 3.5 Å has one of the film's atoms 1.4 Å off its site, so its energy includes that rearrangement."]}, "run_times": ["rev-vdW-DF2 single points on a crystal at several volumes in VASP, 2 runs (2 to 12 atoms): 395 to 1,033 s each on 16 vCPUs (AMD EPYC).", "RPBE single points on a crystal at several volumes in VASP, 2 runs (2 to 12 atoms): 23 to 621 s each on 16 vCPUs (AMD EPYC).", "BEEF-vdW single points on a crystal at several volumes in VASP, 2 runs (2 to 12 atoms): 395 to 1,097 s each on 16 vCPUs (AMD EPYC).", "r²SCAN+rVV10 single points on a crystal at several volumes in VASP, 2 runs (2 to 12 atoms): 367 to 1,146 s each on 16 vCPUs (AMD EPYC).", "a search with the learned potential PET-MAD, 4 runs (60 atoms): 54 to 68 s each on 16 vCPUs (AMD EPYC, Intel Xeon).", "rev-vdW-DF2 relaxation of a slab in VASP, with the learned potential PET-MAD choosing the steps, 6 runs (60 atoms): 611 to 1,413 s each on 16 vCPUs (AMD EPYC, Intel Xeon).", "rev-vdW-DF2 single point on a slab in VASP, with Bader's charges by critic2, 4 runs (60 atoms): 460 to 1,078 s each on 16 vCPUs (AMD EPYC).", "RPBE, BEEF-vdW and r²SCAN+rVV10 single points on a slab in VASP, 4 runs (60 atoms): 2,383 to 3,356 s each on 16 vCPUs (AMD EPYC, Intel Xeon).", "rev-vdW-DF2 test for spin in VASP, 4 runs (60 atoms): 2,874 to 6,980 s each on 16 vCPUs (AMD EPYC).", "rev-vdW-DF2 relaxation of a molecule, and its single points in four functionals, in VASP, 2 runs (2 atoms): 132 to 291 s each on 16 vCPUs (AMD EPYC, Intel Xeon)."]}